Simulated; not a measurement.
{"formula": "Rb2AuVSe4", "space_group": "Fddd", "property": "Mössbauer parameters", "of": {"nucleus": "197Au"}, "method": {"name": "r²SCAN+rVV10", "program": "dft", "known_error": "Those of linear gold(I) were 11 to 38% too small, and those of square-planar gold(III) up to 1.9 mm/s off, most of all where the measured one is near zero."}, "notes": ["Spin–orbit coupling is left out, which can move the gradients at and beside Au. In our tests it moved some heavy elements' by next to nothing, and Bi's in Bi₂Se₃ by over half.", "The remaining notes are on the crystal's structure and ground state.", "The gap in r²SCAN+rVV10 is typically 20 to 30% too narrow, by our tests."], "structure": {"origin_choice": 2, "cell": {"a": 5.84, "b": 13.711, "c": 23.723}, "sites": [["Rb", "16g", 0.125, 0.125, 0.4422], ["Au", "8a", 0.125, 0.125, 0.125], ["V", "8b", 0.125, 0.125, 0.625], ["Se", "32h", 0.088, 0.2745, 0.9332]], "relaxed_in": "r²SCAN+rVV10", "starting_structure": "a guess, made by putting other elements into another crystal's structure, and relaxing or resizing it with learned potentials"}, "values": {"sites": {"Au": {"isomer_shift_mm_per_s": null, "quadrupole_splitting_mm_per_s": -1.25, "Vzz_1e21_V_per_m2": -11.7, "asymmetry": 0.15, "Vzz_axis": "along a"}}}, "ground_state": {"method": "r²SCAN+rVV10", "program": "dft", "energy_above_hull_meV_per_atom": 5, "magnetic_order": "none"}, "notes_on_the_results": {"notes": ["The parameters are for atoms at rest. Velocities are for the γ ray of 77.3 keV. The splitting has the sign of eQVzz, for the ground level's tabulated quadrupole moment Q of +547 mb (Stone, IAEA, INDC(NDS)-0833, 2021).", "At Au the isomer shift comes out as −0.87 mm/s.", "By Löwdin's projections in the DFT code, Au's d orbitals hold 9.68 electrons, and dxy + dx²−y² − (dxz + dyz)/2 − dz² is +0.05, with z along the axis of Vzz. These counts move charge from anions to cations, so they compare only between sites with like neighbours, and to about 0.03 electron. A positive imbalance makes Vzz more positive, but uneven p orbitals, which aren't counted, often outweigh it.", "The isomer shift is against a source in Pt, from the density at the nucleus by a straight line that is fitted to the measured shifts of 12 sites. It misses those by nearly a fifth of their range, so the shift isn't given as a value."]}, "run_times": {"this_property": ["r²SCAN+rVV10 single point with electric field gradients (16 atoms, 80 k-points): 68 s on 4 vCPUs (Intel Xeon).", "r²SCAN+rVV10 single point (16 atoms, 80 k-points): 18 s on 16 vCPUs (Intel Xeon).", "Together these used 9.3 vCPU-minutes."]}}